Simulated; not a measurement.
{"formula": "K3Cr3TaSe8", "space_group": "R-3m", "property": "magnetic ground state among collinear orders", "method": {"name": "r²SCAN+rVV10", "program": "dft", "known_error": "On metals of V to Ni other than oxides and halides in our tests, it told rightly whether a magnet has a net moment or is an antiferromagnet in 82 of 96, made strong magnets' net moments 14% too large on average, and gave moments to 13 of 22 that have no magnetic order. Its competing phases and elements may have used any of our builds. Put on one zero, their energies agreed within 0.13 meV per atom in nine of ten, but about one magnetic run in fifty ended in another state."}, "notes": ["The moments are spins alone, and a site's is that within a sphere whose radius is about 0.4 of its atom's shortest bond.", "A label such as Se1 counts that element's sites, in the structure's order.", "The values with spin–orbit coupling rest on a further run, with no atom moved and the spins started along c. All the others leave it out.", "The polarisation is averaged over about 0.1 eV.", "Without a U, r²SCAN+rVV10 can turn an insulating sulfide or selenide with moments into a metal, as r²SCAN did GaV₄S₈ in our tests, though most such metals had no gap in HSE06 either.", "r²SCAN+rVV10 can give a metal moments that are too large, or that the real one lacks, and can choose the wrong order."], "caution": "Some of these results are doubtful; see the notes after them.", "structure": {"cell": {"a": 7.521, "c": 22.559}, "sites": [["K", "9d", 0.5, 0, 0.5], ["Cr", "9e", 0.5, 0, 0], ["Ta", "3a", 0, 0, 0], ["Se", "6c", 0, 0, 0.2728], ["Se", "18h", 0.1642, 0.8358, 0.6045]], "relaxed_in": "r²SCAN+rVV10", "starting_structure": "a calculated one from the Alexandria database"}, "values": {"magnetic_order": "ferromagnetic", "kind_of_order_is_decided_in_this_method": false, "net_moment_μB_per_formula_unit": 10.0, "magnetisation_T": 0.32, "site_moments_μB": {"Cr": 3.04, "Ta": 0.51, "Se1": -0.09, "Se2": -0.08}, "spin_polarisation_at_fermi_level_percent": 100, "whole_band_gap_of_the_insulating_spin_eV": 1.38, "with_spin_orbit": {"sizes_of_spin_moments_μB": {"Cr": 3.04, "Ta": 0.5}, "net_spin_moment_μB_per_formula_unit": 9.97}, "without_it_on_the_same_k_points": {"sizes_of_spin_moments_μB": {"Cr": 3.04, "Ta": 0.51}, "net_spin_moment_μB_per_formula_unit": 10.0}, "list_of_orders": [{"order": "parallel spins", "energy_meV_per_magnetic_atom": 0}, {"order": "spins opposed in none of the Cr–Cr pairs at 3.76 Å and all at 7.83 Å", "energy_meV_per_magnetic_atom": 0.4}, {"order": "spins opposed in 1/3 of the Cr–Cr pairs at 3.76 Å and 2/3 at 7.83 Å (0.3 μB on Ta)", "energy_meV_per_magnetic_atom": 28}, {"order": "spins opposed in 2/3 of the Cr–Cr pairs at 3.76 Å and 2/3 at 7.83 Å (0.4 μB on Ta)", "energy_meV_per_magnetic_atom": 30}]}, "ground_state": {"method": "r²SCAN+rVV10", "program": "dft", "energy_above_hull_meV_per_atom": 42}, "notes_on_the_results": {"notes": ["By their coarse meshes of k-points, the list's energies can be several meV off.", "The magnetic order is undecided, since the lowest states are too close to rank with confidence. One of them has opposed spins and no net moment, and the values are for another.", "This is the lowest state found from 12 collinear starts. The list's distances and energies, per Cr or Ta atom, are from rougher runs with fewer k-points, on the structure relaxed from parallel spins. With the full k-points, and relaxed only where that promised a gain, the best other state lies within 0.1 meV per Cr or Ta atom of it. The list leaves out further states, from +36 up.", "The Ta ions lie on a symmetry axis and, by a rough count from the net moment, may have their d level partly filled, and no run started from a Jahn–Teller distortion that alternates from ion to ion. So r²SCAN+rVV10 could have missed a gap that needs such a distortion, or an order of the orbitals or charges.", "The ground state's Fermi level lies about 0.3 eV above a gap of about 0.6 eV, with 1 electron between them for every 15 atoms. It is a half-metal, with its gap in the minority spin."]}}